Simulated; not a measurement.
{"formula": "K2Sc2TeS6", "space_group": "C2/m", "property": "band gap under pressure", "method": {"name": "r²SCAN+rVV10, from cells of slightly less and more volume with the shape and atoms relaxed, at 0 K", "program": "dft", "known_error": "In our tests of r²SCAN on nine mostly stiff crystals without moments, the gap's dE/d ln V was on average 1.0 eV from the measured one and its dE/dP 7 meV per GPa, though a soft crystal's error per GPa can be many times that."}, "notes": ["The slopes leave out spin–orbit coupling, which can change them.", "The remaining notes are on the crystal's structure and ground state.", "The gap in r²SCAN+rVV10 is typically 20 to 30% too narrow, by our tests.", "With spin–orbit coupling a gap in r²SCAN+rVV10 is usually too narrow, so it needn't be nearer the real one than the gap without."], "caution": "Some of these results are doubtful; see the notes after them.", "values": {"gap_slope_with_pressure_meV_per_GPa": null, "gap_slope_with_log_volume_eV": null, "least_direct_gap_slope_with_log_volume_eV": -0.56, "hydrostatic_bulk_modulus_GPa": 40.7}, "structure": {"cell": {"a": 6.566, "b": 11.389, "c": 7.712, "beta": 106.31}, "sites": [["K", "4g", 0, 0.1656, 0], ["Sc", "4h", 0, 0.3333, 0.5], ["Te", "2c", 0, 0, 0.5], ["S", "4i", 0.2758, 0, 0.306], ["S", "8j", 0.2329, 0.1692, 0.6928]], "relaxed_in": "r²SCAN+rVV10", "starting_structure": "a calculated one from the Alexandria database"}, "ground_state": {"method": "r²SCAN+rVV10", "program": "dft", "energy_above_hull_meV_per_atom": 6, "band_gap_eV": 2.39, "band_gap_with_spin_orbit_eV": 2.27, "magnetic_order": "none"}, "notes_on_the_results": {"notes": ["With 2% less and more volume (steps of 0.02 in ln V), and the shape and atoms relaxed, the pressure changes by +0.85 and −0.77 GPa, which is a bulk modulus of 40.7 GPa. Each 1% of volume changes a by 0.25%, b by 0.24% and c by 0.49%, and the angles too.", "The r²SCAN+rVV10 gap changes by −13 meV when squeezed and by +1 meV when stretched. Those make no single slope, as the bottom of the conduction bands moves to another k-point when squeezed. The squeezed side alone gives a dE/d ln V of 0.64 eV and the stretched side 0.03, and neither counts as a result.", "The least direct gap changes by +11 meV when squeezed and by −11 meV when stretched, so its dE/d ln V is −0.56 eV and its dE/dP is 13.7 meV per GPa.", "A slope of under 1 eV in the volume is within the method's error, so even its sign is unsure."]}, "run_times": {"this_property": ["r²SCAN+rVV10 relaxation in a fixed cell, 7 runs (11 atoms, 180 k-points): from 8 s (1 step) to 34 s (4 steps) on 16 vCPUs (Intel Xeon), summing to 2.2 min.", "r²SCAN+rVV10 single point with band energies, 3 runs (11 atoms, 40 k-points): from 6 s (bands at 49 k-points) to 9 s (bands at 48 k-points) on 16 vCPUs (Intel Xeon), summing to 23 s.", "Together these used 42 vCPU-minutes."]}}